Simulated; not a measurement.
{"formula": "Y(OH)3", "space_group": "P6_3/m", "property": "point defect", "of": {"defect": "Y vacancy"}, "method": {"name": "r²SCAN supercell at one k-point, searched from several starting structures in PBEsol, corrected for its size, and set against HSE06's band edges", "program": "VASP 6.6.1, with our DFT code for the band edges and the permittivity, and pydefect 0.10.1 for the correction"}, "notes": ["Charges from +3 to −3 were calculated, in a supercell of 84 atoms whose images lie 9.5 Å apart. There, at one mean-value k-point, away from Γ, VASP relaxed 36 defect structures with PBEsol, and then, with r²SCAN, the best at each charge that the defect held. A relaxation stops, often at its first step in the second functional, once it is predicted to gain under 4 meV more in the first or 8 meV in the second, and that gain is counted. One that runs out of steps may have up to 50 meV left. The size correction (after Kumagai and Oba) uses a static permittivity of 7 to 43 by axis.", "Only the nearest neighbours are listed, so longer bonds may be left out.", "The remaining notes are on the crystal's structure and ground state.", "The gap in r²SCAN is typically 20 to 30% too narrow, by our tests."], "caution": "Some of these results are doubtful; see the notes after them.", "structure": {"cell": {"a": 6.28, "c": 3.532}, "sites": [["Y", "2c", "1/3", "2/3", 0.25], ["O", "6h", 0.396, 0.0846, 0.25], ["H", "6h", 0.2767, 0.1381, 0.25]], "relaxed_in": "r²SCAN", "starting_structure": "a measured one from the Crystallography Open Database"}, "values": {"stable_charges": null, "transition_levels": null, "formation_energy_with_fermi_level_at_valence_band_top_eV": null, "formation_energy_with_fermi_level_in_mid_gap_eV": null}, "ground_state": {"method": "r²SCAN", "program": "our DFT code", "energy_above_hull_meV_per_atom": 0, "magnetic_order": "none"}, "notes_on_the_results": {"notes": ["The band edges are HSE06's, by our DFT code, 5.6 eV apart. Aligned by the mean electrostatic potential, HSE06's valence-band top lies 0.82 eV below r²SCAN's, and its conduction-band bottom 0.39 eV above r²SCAN's, whose gap is 4.35 eV with the supercell's settings. Unless it is said below, a deep level stays put while those edges move, so its depth changes by that edge's shift.", "The defect's levels aren't settled, since the perfect crystal itself may gain by the distortion that the defect sets off.", "What follows is what came out all the same, and none of it is settled. As the Fermi level rises through the gap, the defect's charge goes from +3 to +1, then 0, then −1, then −2, then −3. (+3/+1) lies 0.80 eV above the valence-band top and 4.75 eV below the conduction-band bottom. It takes more than one electron at once (negative U), and there the charge +2 lies 0.12 eV higher. (+1/0) lies 1.26 eV above the valence-band top and 4.30 eV below the conduction-band bottom. (0/−1) lies 1.73 eV above the valence-band top and 3.82 eV below the conduction-band bottom. (−1/−2) isn't settled: it comes out 1.90 eV above the valence-band top and 3.65 eV below the conduction-band bottom, but would move towards the trapped hole's level by as much as that one is too deep. The crossing (−1/−3) doesn't depend on that, and lies 2.13 eV above the valence-band top. (−2/−3) lies 2.35 eV above the valence-band top and 3.21 eV below the conduction-band bottom: its hole traps itself on a single O (one with 1 H and 2 Y neighbours). That comes from the closed shell's own orbital, counted from the band edge, which avoids the self-interaction that spreads such a carrier. This level moves with that edge, so HSE06's shift is no part of its depth.", "At a charge of −3, its 9 nearest O (at first 2.41 to 2.45 Å away) move by up to 0.3 Å outwards, and its 6 nearest H (at first 2.76 Å away) move about 0.65 Å inwards. At a charge of −1, one H atom nearby moves 1.5 Å towards the site, and then has 1 O at 1.08 Å, while 3 other H atoms move 0.8 to 1.2 Å towards the site, and two O have formed a bond of 1.49 Å. At a charge of 0, with one unpaired electron and 92% of the atoms' spin on two O, one H atom nearby moves 1.7 Å, and then has 1 O at 1.00 Å, while one other H atom moves 1.5 Å towards the site, and two O have formed a bond of 1.35 Å. At a charge of +1, one H atom nearby moves 1.8 Å towards the site, and then has 1 O at 0.98 Å, while 2 other H atoms move 1.3 to 1.4 Å, and 3 atoms have between them formed 2 O–O bonds of 1.47 Å. At a charge of +3, one H atom nearby moves 2.9 Å, into the empty site, and then has 1 O at 0.99 Å, while 2 other H atoms move 1.5 to 1.8 Å towards the site, and 4 atoms have between them formed 3 O–O bonds of 1.41 to 1.56 Å. At a charge of −2 the defect has the trapped hole. 82% of its orbital is on one O. The O's bond to H, of 0.98 Å, lengthens by 0.04 Å, and its 2 bonds to Y, of 2.34 to 2.38 Å, lengthen by between 0.14 and 0.24 Å. The O moves 0.32 Å relative to those neighbours.", "Formation energy, not settled: 1.70 eV with the Fermi level in mid-gap (1.19 eV at the valence-band top and −6.63 eV at the conduction-band bottom), under the conditions of growth that favour the defect most, with a chemical potential, counted from the element at 0 K, of −8.38 eV for Y, in equilibrium with O₂ gas at 1000 K and 1 bar and solid H₂O from the Materials Project. Under the conditions that favour it least, it costs 1.33 eV more. Where the energy is below zero, the defect would form until it had moved the Fermi level.", "At a charge of −2 the defect can capture an electron from the conduction-band bottom, which frees 3.21 eV. Its luminescence isn't settled, since its levels aren't, so these numbers are only for information. The atoms then move, by 3.0 amu^½ Å in mass-weighted distance, and give 1.56 eV to phonons, so the emission peaks at 1.64 eV. Of that relaxation, 0.46 eV is the correction for the cell's size, mostly for the ions' polarisation beyond it. The motion and its forces are only those within the cell. By the forces that set off that motion, the phonons' mean energy is 98 meV, and so the Huang–Rhys factor is 16. That makes the band 0.92 eV wide at half its height in the cold, and 0.94 eV at 300 K. The two states' parabolas cross 0.43 eV up, which is the classical barrier to capture without light. Any error in HSE06's gap passes into these energies.", "At a charge of +3 and +1 at least one starting structure didn't settle, or rearranged the whole cell, and is left out. At a charge of −1 or above, the vacancy's holes can bond the anions around it in many ways. So further starting structures brought those anions together, or moved one towards the empty site. The most promising new structures, if any, were also relaxed in r²SCAN, and count where it finds them clearly lower. A still lower one isn't ruled out.", "The remaining notes are on the crystal's structure and ground state.", "Learned potentials relaxed some other structures of this formula and put them higher, and DFT didn't calculate them, so one may still be lower."], "on_the_method": {"known_error": "This sort of defect wasn't checked systematically, but donors' levels deeper than 0.1 eV were 0.4 eV from measured ones on average, and anion vacancies' 0.6 eV; formation energies were 0.5 eV off for Schottky and Frenkel pairs, nearly all in halides, and a like calculation of neutral oxygen vacancies was 0.8 eV off."}}, "run_times": {"this_property": ["Our DFT code, r²SCAN single point (14 atoms, 112 k-points): 4 s on 4 vCPUs (Intel Xeon).", "Our DFT code, HSE06 single point (14 atoms, 54 k-points): 5 s on 16 vCPUs (Intel Xeon).", "Our DFT code, r²SCAN single point with band energies (14 atoms, 200 k-points, bands at 4 k-points): 6 s on 4 vCPUs (Intel Xeon).", "Our DFT code, r²SCAN DFPT Γ-point phonons, permittivity and Born charges with their ground state (14 atoms, 112 k-points, further k-points of its own for the field's response): 14 s on 16 vCPUs (AMD EPYC).", "pydefect, finite-size charge corrections, 69 runs: 2 to 11 s each on 4 vCPUs, summing to 3.5 min.", "Its runs, timed or not, include those on the perfect crystal, and any on an element, but not those behind its hull of competing phases."]}}